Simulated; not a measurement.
{"formula": "NbRh", "space_group": "P2/m", "property": "surface energy and work function", "of": {"face": "(1 0 0)", "termination": "half a plane of Rh, with NbRh at 1.15 Å beneath it as cut"}, "method": {"name": "r²SCAN on a slab", "program": "dft", "known_error": "In our r²SCAN tests, work functions were 0.2 eV too low on average and up to 0.7 (37 faces of 16 crystals), and five elements' mean surface energies within 21% of measurement; compounds' are untested."}, "notes": ["The surface stress is rough: in our test on one face of a metal, it went from 0.8 to 1.9 N/m with the mesh and the thickness.", "The cut leaves half of one plane on each side, and a face that ends in a whole plane can have very different values.", "The cut breaks 40.2 Nb–Rh (2.75 to 2.82 Å) and 10.0 Rh–Rh (2.87 to 2.91 Å) bonds per nm², for the two new faces together.", "The slab is bare and stoichiometric. A learned potential (PET-OMat) chose its cut and starting positions, from which r²SCAN relaxed it. A reconstruction may have been missed, and no other thickness was tried.", "The remaining notes are on the crystal's structure and ground state.", "A real form can lie above another if it is made at high pressure or temperature. DFT can also misrank two forms, as r²SCAN puts rutile above anatase, and hcp Co above bcc."], "caution": "The crystal's structure or ground state is in some doubt; see the notes after the results.", "structure": {"cell": {"a": 4.867, "b": 2.838, "c": 7.017, "beta": 104.02}, "sites": [["Nb", "1a", 0, 0, 0], ["Nb", "2m", 0.2553, 0, 0.6654], ["Rh", "1e", 0.5, 0.5, 0], ["Rh", "2n", 0.2558, 0.5, 0.3331]], "relaxed_in": "r²SCAN", "starting_structure": "a calculated one from the Materials Project", "slab": {"atoms": 36, "thickness_A": 14.2, "surface_cell": {"a": 2.84, "b": 14.03, "gamma": 90.0}}}, "values": {"surface_energy_J_per_m2": 2.39, "work_function_eV": 4.47, "tensile_surface_stress_averaged_over_directions_N_per_m": 2.4, "outer_atoms_move_out_from_slab_middle_A": {"Rh": -0.21}}, "ground_state": {"method": "r²SCAN", "program": "dft", "energy_above_hull_meV_per_atom": 18, "magnetic_order": "none"}, "notes_on_the_results": {"notes": ["Another cut of this face gives 2.4 J/m², as the mean of its two sides.", "The remaining notes are on the crystal's structure and ground state.", "Another structure of this formula, a measured one (COD 2310202) in space group P4/mmm, lies 18 meV per atom below the crystal."]}, "run_times": {"this_property": ["The learned potential PET-OMat, first guess at the structure, which DFT may not use (6 atoms): 10 s on 4 vCPUs (Intel Xeon).", "The learned potential PET-OMat, screening and relaxations of candidate slabs, 3 runs (at most 112 atoms): from 41 s (1 face) to 2.3 min (14 faces) on 16 vCPUs (AMD EPYC), summing to 3.7 min.", "r²SCAN relaxation in a fixed cell, 6 runs (cell with vacuum): from 14 s (12 atoms, 104 k-points, 6 steps) to 3.3 min (48 atoms, 39 k-points, 6 steps) on 16 vCPUs (AMD EPYC), summing to 7.8 min.", "r²SCAN single point, 11 runs: from 17 s (6 atoms, 2,400 k-points) to 2.5 min (48 atoms, 80 k-points, cell with vacuum) on 16 vCPUs, summing to 9.8 min.", "Together these used 5.7 vCPU-hours.", "These runs were for 6 cuts of its faces together."]}}